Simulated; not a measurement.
{"formula": "Ni2RhPt5", "space_group": "Pbam", "property": "magnetocrystalline anisotropy and orbital moments", "method": {"name": "r²SCAN with spin–orbit coupling, in the projected form, by second variation, summed by tetrahedra, without the spins' canting", "program": "dft", "known_error": "On 20 ferromagnetic metals in our tests, given their measured structures and orders, it had the measured easy direction for 16 and the anisotropy constant within a factor of two for 10, but another order can reverse its sign. r²SCAN has no unique form for spins that can tilt. On 60 random magnets with small cells, in the DFT code but with smearing, older PAW data and coarser k-meshes, the spin–orbit part in its multicollinear form, which we trust less, differed from the projected form's by a median of 21%, and had the other sign for 6."}, "notes": ["These values belong to the calculated collinear order, which may well not be the real one, and another order would have others.", "The anisotropy field is 2K/M, the magnetic hardness is √(K/μ₀M²), and the bound on the energy product is for a coercivity as large as that field.", "With so heavy an element, second variation can be a third off a self-consistent result.", "The anisotropy is for 0 K, and includes the dipolar energy. We haven't tested the orbital moments against measurements.", "An element's sites are numbered as they come in the structure.", "The remaining notes are on the crystal's structure and ground state.", "r²SCAN can give a metal moments that are too large, or that the real one lacks, and can choose the wrong order."], "caution": "The crystal's structure or ground state is in some doubt; see the notes after the results.", "structure": {"cell": {"a": 5.435, "b": 10.817, "c": 3.839}, "sites": [["Ni", "4g", 0.2495, 0.124, 0], ["Rh", "2b", 0, 0, 0.5], ["Pt", "2d", 0, 0.5, 0.5], ["Pt", "4g", 0.2477, 0.8773, 0], ["Pt", "4h", 0.002, 0.2478, 0.5]], "relaxed_in": "r²SCAN", "starting_structure": "a calculated one from the Alexandria database"}, "values": {"anisotropy_constant_MJ_per_m3": 1.2, "anisotropy_energy_meV_per_magnetic_atom": 0.28, "easy_axis": "a", "hard_axis": "c", "direction_is_clear_of_the_k_point_error": true, "anisotropy_field_T": 8.9, "magnetic_hardness_parameter": 3.63, "bound_on_the_energy_product_kJ_per_m3": 23, "spin_magnetisation_T": 0.34, "orbital_moments_μB": {"spins along a": {"Ni": 0.013, "Rh": 0.019, "Pt1": 0.059, "Pt2": 0.048, "Pt3": 0.059}, "spins along b": {"Ni": 0.019, "Rh": 0.042, "Pt1": 0.05, "Pt2": 0.049, "Pt3": 0.051}}}, "ground_state": {"method": "r²SCAN", "program": "dft", "energy_above_hull_meV_per_atom": 24, "magnetic_order": "ferromagnetic", "kind_of_order_is_decided_in_this_method": false}, "notes_on_the_results": {"notes": ["Spin–orbit coupling is added to the collinear state by second variation. In r²SCAN the spin moments within atomic spheres are Ni 1.05, Rh 0.46, Pt1 0.19, Pt2 0.20, Pt3 0.16 μB. The magnetic atoms are taken to be those of Ni and Rh.", "The easiest direction is a. Spins along b cost 0.282 meV per magnetic atom more, and along c, the hardest, 0.557. The barrier between the first two is K = 1.20 MJ/m³, to within about 0.09 from the k-points and how they are summed.", "In meV per magnetic atom, the energy along b less that along a is made of +0.240 from spin–orbit coupling in second variation with smearing, +0.042 from removing the smearing and +0.000 from the dipolar fields between the atoms (without a sample's shape). Half the change in each element's spin–orbit energy is Ni −0.025, Rh −0.135, Pt +0.389. That splits what two elements cause together equally between them, and would add up to the first part if second order were exact.", "Orbital moments are means over a site's atoms, projected on orthogonalised (Löwdin) atomic orbitals, in second variation, and positive where parallel to the atom's spin.", "The dipolar part is summed over the spin density of the run without spin–orbit coupling. It leaves out each atom's field on itself, taking an atom to be all the points that lie nearest to it.", "In its projected form, r²SCAN sees the spin density only along the direction that is being tested, so a tilt of the spins away from that direction has no exchange field. Symmetry lets the spins cant when they lie along some of these directions. The projected form leaves out the energy of that canting, which can exceed the whole anisotropy, and reverse its sign.", "The finest k-mesh has 5,832 points. The directions' energies are summed on it by tetrahedra, which have no smearing but converge more slowly with the k-mesh. The density, the spin and orbital moments and the elements' shares have a Gaussian smearing of 0.1 eV. The PAW data and the cutoff, of 627 eV, are the defaults of the DFT code.", "The remaining notes are on the crystal's structure and ground state.", "The magnetic order is undecided, since the lowest states are too close to rank with confidence."]}, "run_times": {"this_property": ["r²SCAN single point (16 atoms, 216 k-points, spin-polarised): 72 s on 8 vCPUs (Intel Xeon).", "NumPy and SciPy, dipolar sum over the spin density: 7 s on 8 vCPUs (Intel Xeon).", "r²SCAN single point with force-theorem magnetic anisotropy, continued from the converged state, 2 runs (16 atoms, 216 k-points, spin-polarised): 9.0 min (1,728-point k-mesh for the non-self-consistent bands) and 21 min (5,832-point k-mesh for the non-self-consistent bands) on 8 vCPUs (Intel Xeon).", "Together these used 4.2 vCPU-hours."]}}